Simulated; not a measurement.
{"material": "amorphous SiO₂/largely crystalline HfO₂ with an oxide layer of 75% Pa and 25% Nb", "family": "dipole layers between amorphous silica and largely crystalline hafnia", "design": {"dopant": "Nb", "codopant": "Pa", "share": 75}, "added_cations_1e14_per_cm2": {"Nb": 1.81, "Pa": 5.44}, "method": "Learned potentials made this structure. NEP89 quenched the two films, and PET-MAD relaxed them, and then, with every mass set to 25 u, melted the middle of the stack at 5000 K, held it at 3200 K for 4.5 ps, cooled it to 1400 K in 9 ps and then to 100 K, and relaxed it. r²SCAN at 500 eV (PAW, Γ point, dipole correction) then relaxed it for up to 12 steps, towards 0.12 eV/Å. Atoms tagged 0 stayed where the potentials put them, and those tagged 2 moved as one body. The undoped stacks' and crystalline oxides' values were calculated beforehand in the DFT code, with the same PAW files. A threshold shift is the vacuum step of a blank, which is the same stack with a layer of HfO₂, less this stack's.", "check_against_measurements": "This method missed its check: for six elements, differences between mean shifts were 0.32 V off, where 0.25 was allowed and predicting no change gives 0.44. That supports a large change's direction, and not its size. The other quantities are unchecked. No measured shift was compared for Nb. No measured shift was compared for Pa.", "limits": "There is no silicon channel, gate metal or fixed charge, and the layer was put at the interface by hand. The potentials have no explicit long-range electrostatics. PET-MAD's energies favour large dipoles more than r²SCAN's do, so it probably exaggerates differences between layers. The slab's free faces can set its gap. The melt's height is fixed by an assumed volume for each oxide, which the added thickness mostly repeats.", "note": "This is one small glass. Its step scatters from glass to glass by 0.6 to 1.2 V, depending on the layer, so only the mean of many is a prediction. A state's shares are as the DFT code divides it among the atoms, and another division would give other shares.", "zero_of_the_shifts": "The blank only adds HfO₂ to HfO₂, which should shift nothing, yet its vacuum step lies 0.26 ± 0.05 V from that of the stack with no layer, for an unknown cause. So the zero of these shifts is unsure by about that much, and those from the blank were mostly more negative than the measured ones. This layer's mean shift is negative from the blank and positive from the stack with no layer, so the calculation doesn't show which way it moves a threshold.", "threshold_shift_of_all_cells_V": {"mean": -0.155, "standard_error": 0.06, "cells": 128, "mean_from_the_stack_with_no_layer": 0.11}, "r2SCAN": {"vacuum_step_hafnia_less_silica_eV": -1.81, "slab_gap_eV": 3.126, "highest_filled_state_shares": {"Si": 0.0, "O": 0.92, "Hf": 0.03, "Pa": 0.05, "Nb": 0.0}, "lowest_empty_state_shares": {"Si": 0.0, "O": 0.1, "Hf": 0.01, "Pa": 0.9, "Nb": 0.0}, "threshold_shift_V": 0.417, "largest_force_left_eV_per_angstrom": 0.059, "dopants": {"Nb": {"effective_coordination_number": 5.01, "oxygen_bond_angstrom": 1.945, "share_of_its_oxygens_on_Si": 0.0, "share_of_its_oxygens_on_Hf": 0.67}, "Pa": {"effective_coordination_number": 5.51, "oxygen_bond_angstrom": 2.183, "share_of_its_oxygens_on_Si": 0.15, "share_of_its_oxygens_on_Hf": 0.58}}, "Si_O_Si_bridges": 46, "oxygens_on_one_Si": 4, "O_O_bonds": 0}, "structure_from_the_learned_potentials": {"cell_angstrom": [10.5, 10.5, 30.0], "elements": "Si O O O O O O O O O Si Si O Si O O O O O Si O O Si Si Si O O Si O O O O O Si Si Si Si O O O Si O Si O O Si O Si O O O O O O O Si Si O O Si O Si Si O O Si O O O O O Si Hf Hf O Hf Hf O O O Hf O Hf O O O O O O O O O O O Hf Hf O O O O O O O O O O O Hf O O O Hf O Hf Hf O Hf O O Hf O Hf Hf O O Hf O O Hf O O Hf Hf O Hf O O O Hf O Hf O O Hf O O O O O Pa O O O Pa O Nb O Pa Pa O O Pa O O Pa O O O O O O Nb", "tags": "0100100000001111101000011001101000111101010101101010101100100110000111101112121222122222222111221122211212211212121112121222111221112121111212211111111111111111111111111111", "positions_angstrom": [[1.001, 0.464, 6.345], [0.651, 9.102, 10.018], [0.733, 9.462, 5.718], [10.414, 1.648, 6.003], [3.074, 9.805, 12.846], [9.079, 9.995, 8.682], [3.467, 5.588, 7.557], [7.79, 6.24, 5.357], [2.524, 7.428, 5.732], [0.857, 7.606, 7.67], [3.625, 1.691, 6.808], [9.263, 5.832, 5.94], [9.29, 1.93, 12.482], [3.725, 9.015, 11.575], [6.438, 2.305, 12.406], [1.382, 2.463, 11.696], [7.261, 6.641, 11.573], [1.061, 4.887, 7.906], [0.619, 0.131, 12.686], [0.24, 6.236, 8.3], [2.949, 3.075, 7.295], [9.174, 3.035, 8.036], [0.988, 7.881, 6.067], [7.306, 5.118, 11.099], [2.393, 3.687, 11.341], [4.939, 6.402, 5.409], [7.831, 2.153, 5.979], [0.184, 1.404, 11.796], [0.47, 6.492, 9.876], [4.55, 7.909, 7.489], [5.024, 1.97, 10.154], [6.599, 3.22, 8.036], [0.977, 0.293, 7.951], [2.572, 4.368, 8.169], [7.974, 2.664, 11.925], [0.067, 10.339, 9.206], [1.025, 7.736, 10.794], [7.352, 9.039, 10.565], [10.41, 6.859, 5.347], [5.14, 8.32, 12.049], [3.802, 6.824, 6.524], [7.917, 2.405, 10.302], [9.294, 2.764, 6.413], [7.993, 4.888, 9.638], [5.089, 1.95, 6.141], [6.324, 7.855, 11.061], [2.691, 3.996, 9.754], [7.906, 3.385, 9.014], [3.9, 7.019, 17.504], [3.947, 0.714, 8.042], [3.805, 3.243, 12.036], [9.305, 6.053, 7.564], [10.397, 1.033, 10.261], [6.349, 5.993, 7.519], [3.918, 4.484, 17.037], [5.26, 2.948, 11.42], [7.565, 9.588, 9.013], [6.233, 4.165, 5.582], [0.206, 7.578, 12.166], [6.339, 5.727, 5.912], [6.504, 0.295, 8.787], [4.94, 0.583, 9.331], [1.764, 10.148, 13.784], [2.498, 0.951, 5.897], [7.126, 8.416, 7.994], [6.422, 2.822, 6.45], [9.533, 4.225, 5.687], [8.181, 4.267, 12.18], [5.574, 7.214, 9.773], [1.027, 8.855, 14.456], [2.641, 7.906, 11.047], [5.906, 7.376, 8.224], [1.86, 3.066, 20.381], [9.062, 3.328, 16.756], [8.97, 10.333, 14.679], [8.854, 7.093, 24.224], [5.499, 7.923, 20.67], [1.85, 8.347, 22.64], [1.484, 6.942, 19.139], [1.854, 0.372, 22.835], [3.603, 9.759, 23.124], [5.353, 8.347, 22.642], [7.22, 6.131, 18.646], [0.106, 5.943, 24.648], [3.603, 3.136, 24.595], [8.853, 5.62, 22.838], [0.103, 8.383, 24.597], [5.352, 3.096, 22.638], [7.099, 3.135, 24.594], [7.102, 8.385, 24.599], [3.604, 0.696, 24.648], [6.738, 6.859, 16.851], [3.459, 4.43, 20.928], [9.268, 3.591, 18.696], [3.603, 4.508, 23.124], [0.103, 9.758, 23.126], [3.049, 6.25, 14.049], [3.866, 9.571, 20.922], [0.104, 3.135, 24.593], [7.102, 0.696, 24.653], [1.854, 3.098, 22.639], [6.951, 9.508, 21.034], [0.146, 4.285, 21.038], [3.604, 5.945, 24.651], [7.662, 7.527, 13.94], [8.852, 8.347, 22.642], [5.355, 0.372, 22.834], [0.372, 0.288, 18.927], [1.963, 0.802, 14.904], [5.352, 5.622, 22.835], [9.101, 8.045, 16.021], [7.103, 9.758, 23.128], [6.707, 9.598, 16.293], [1.855, 7.092, 24.222], [5.231, 3.437, 20.409], [1.666, 4.925, 12.054], [9.141, 3.133, 20.528], [8.852, 0.371, 22.839], [8.979, 7.309, 18.908], [5.354, 1.843, 24.222], [6.096, 8.075, 18.782], [8.853, 1.843, 24.224], [5.353, 7.093, 24.224], [7.102, 5.946, 24.648], [3.575, 1.953, 20.774], [3.756, 0.563, 19.335], [7.181, 3.824, 20.9], [0.104, 0.696, 24.649], [1.854, 1.845, 24.222], [2.63, 3.676, 14.658], [8.831, 10.181, 19.012], [2.058, 8.31, 20.508], [7.102, 4.509, 23.123], [0.142, 1.718, 20.394], [0.104, 4.508, 23.123], [0.091, 9.242, 20.863], [6.96, 4.249, 17.804], [7.246, 6.895, 20.682], [8.638, 8.613, 20.425], [1.856, 5.623, 22.832], [7.735, 5.988, 15.32], [3.599, 8.386, 24.594], [8.852, 3.097, 22.64], [3.318, 5.661, 18.902], [1.937, 4.212, 18.781], [0.278, 9.194, 17.544], [4.426, 9.991, 17.767], [5.335, 5.285, 19.42], [10.264, 1.348, 17.23], [5.754, 3.141, 16.624], [1.62, 6.086, 16.177], [9.044, 5.528, 16.966], [3.668, 7.063, 20.474], [8.672, 10.28, 16.694], [4.246, 9.99, 10.338], [5.343, 8.568, 17.011], [0.306, 3.519, 15.705], [2.16, 2.473, 16.258], [1.179, 5.192, 14.138], [2.155, 1.621, 18.52], [4.264, 1.909, 16.044], [9.488, 8.391, 13.791], [7.628, 1.796, 16.744], [4.665, 7.907, 15.359], [0.091, 7.105, 17.323], [5.186, 2.206, 18.811], [7.823, 3.973, 15.259], [5.842, 4.412, 10.987], [5.594, 5.248, 15.141], [9.805, 6.127, 14.418], [2.102, 9.807, 19.25], [4.005, 6.129, 15.637]]}, "structure_after_r2SCAN": {"cell_angstrom": [10.5, 10.5, 30.0], "elements": "Si O O O O O O O O O Si Si O Si O O O O O Si O O Si Si Si O O Si O O O O O Si Si Si Si O O O Si O Si O O Si O Si O O O O O O O Si Si O O Si O Si Si O O Si O O O O O Si Hf Hf O Hf Hf O O O Hf O Hf O O O O O O O O O O O Hf Hf O O O O O O O O O O O Hf O O O Hf O Hf Hf O Hf O O Hf O Hf Hf O O Hf O O Hf O O Hf Hf O Hf O O O Hf O Hf O O Hf O O O O O Pa O O O Pa O Nb O Pa Pa O O Pa O O Pa O O O O O O Nb", "tags": "0100100000001111101000011001101000111101010101101010101100100110000111101112121222122222222111221122211212211212121112121222111221112121111212211111111111111111111111111111", "positions_angstrom": [[1.001, 0.464, 6.345], [0.726, 9.124, 9.96], [0.733, 9.462, 5.718], [10.414, 1.648, 6.003], [3.36, 10.035, 12.703], [9.079, 9.995, 8.682], [3.467, 5.588, 7.557], [7.79, 6.24, 5.357], [2.524, 7.428, 5.732], [0.857, 7.606, 7.67], [3.625, 1.691, 6.808], [9.263, 5.832, 5.94], [9.239, 1.778, 12.438], [3.858, 9.043, 11.516], [6.41, 2.184, 12.353], [1.167, 2.802, 11.664], [7.25, 6.58, 11.668], [1.061, 4.887, 7.906], [0.902, 0.367, 12.692], [0.24, 6.236, 8.3], [2.949, 3.075, 7.295], [9.174, 3.035, 8.036], [0.988, 7.881, 6.067], [7.266, 5.063, 11.158], [2.422, 3.795, 11.36], [4.939, 6.402, 5.409], [7.831, 2.153, 5.979], [0.218, 1.518, 11.774], [0.519, 6.516, 9.885], [4.55, 7.909, 7.489], [5.005, 1.974, 10.104], [6.599, 3.22, 8.036], [0.977, 0.293, 7.951], [2.572, 4.368, 8.169], [7.946, 2.565, 11.886], [0.071, 10.349, 9.198], [1.111, 7.786, 10.757], [7.4, 8.998, 10.549], [10.41, 6.859, 5.347], [5.224, 8.322, 12.048], [3.802, 6.824, 6.524], [7.92, 2.357, 10.264], [9.294, 2.764, 6.413], [7.952, 4.867, 9.689], [5.089, 1.95, 6.141], [6.393, 7.812, 11.069], [2.712, 4.07, 9.772], [7.906, 3.385, 9.014], [4.619, 7.425, 17.564], [3.947, 0.714, 8.042], [3.745, 3.086, 12.026], [9.305, 6.053, 7.564], [10.481, 1.041, 10.266], [6.349, 5.993, 7.519], [4.72, 4.905, 17.171], [5.224, 2.879, 11.414], [7.565, 9.588, 9.013], [6.233, 4.165, 5.582], [0.326, 7.769, 12.156], [6.339, 5.727, 5.912], [6.504, 0.295, 8.787], [4.962, 0.586, 9.292], [2.151, 10.441, 13.708], [2.498, 0.951, 5.897], [7.126, 8.416, 7.994], [6.422, 2.822, 6.45], [9.533, 4.225, 5.687], [8.137, 4.156, 12.196], [5.635, 7.171, 9.783], [1.546, 9.106, 14.424], [2.721, 7.958, 11.06], [5.906, 7.376, 8.224], [2.646, 3.492, 20.466], [9.724, 3.694, 16.881], [9.634, 10.695, 14.81], [9.659, 7.571, 24.286], [6.292, 8.42, 20.715], [2.655, 8.826, 22.701], [2.247, 7.388, 19.179], [2.659, 0.851, 22.896], [4.408, 10.238, 23.185], [6.158, 8.826, 22.703], [7.998, 6.492, 18.725], [0.911, 6.422, 24.709], [4.408, 3.615, 24.656], [9.658, 6.099, 22.899], [0.908, 8.861, 24.658], [6.156, 3.575, 22.7], [7.904, 3.614, 24.655], [7.908, 8.864, 24.661], [4.409, 1.175, 24.71], [7.375, 7.158, 16.932], [4.259, 4.878, 20.994], [10.032, 4.012, 18.796], [4.408, 4.986, 23.185], [0.908, 10.236, 23.187], [3.721, 6.558, 14.131], [4.645, 10.043, 20.969], [0.909, 3.613, 24.654], [7.907, 1.174, 24.714], [2.659, 3.576, 22.7], [7.752, 9.979, 21.09], [0.938, 4.728, 21.102], [4.409, 6.424, 24.712], [8.226, 7.705, 13.987], [9.657, 8.826, 22.703], [6.16, 0.85, 22.895], [1.127, 0.699, 19.027], [2.465, 1.11, 14.78], [6.157, 6.1, 22.896], [9.738, 8.478, 16.144], [7.908, 10.236, 23.189], [7.384, 9.978, 16.352], [2.66, 7.571, 24.283], [6.027, 3.871, 20.477], [2.03, 5.108, 12.208], [9.939, 3.562, 20.625], [9.657, 0.85, 22.9], [9.767, 7.7, 19.004], [6.159, 2.321, 24.283], [6.952, 8.462, 18.83], [9.658, 2.322, 24.285], [6.158, 7.571, 24.285], [7.906, 6.425, 24.709], [4.376, 2.388, 20.826], [4.506, 1.011, 19.36], [7.976, 4.274, 20.949], [0.909, 1.174, 24.71], [2.659, 2.323, 24.283], [3.289, 4.034, 14.865], [9.581, 10.611, 19.095], [2.846, 8.749, 20.556], [7.907, 4.987, 23.185], [0.916, 2.139, 20.486], [0.909, 4.987, 23.184], [0.88, 9.69, 20.901], [7.696, 4.584, 17.826], [8.006, 7.343, 20.769], [9.416, 9.038, 20.497], [2.661, 6.101, 22.893], [8.379, 6.267, 15.41], [4.404, 8.865, 24.655], [9.657, 3.576, 22.701], [4.077, 6.082, 18.999], [2.711, 4.638, 18.893], [0.963, 9.58, 17.639], [5.22, 10.287, 17.937], [6.129, 5.69, 19.474], [11.012, 1.756, 17.284], [6.394, 3.516, 16.728], [2.367, 6.453, 16.28], [9.698, 5.942, 17.113], [4.472, 7.532, 20.5], [9.341, 10.669, 16.799], [4.351, 9.921, 10.234], [6.084, 8.882, 17.08], [0.963, 3.922, 15.782], [2.71, 2.674, 16.278], [1.856, 5.555, 14.302], [2.869, 2.044, 18.601], [4.772, 2.225, 16.332], [9.982, 8.704, 13.892], [8.321, 2.151, 16.856], [5.416, 8.204, 15.395], [0.791, 7.509, 17.402], [5.971, 2.632, 18.861], [8.546, 4.288, 15.331], [5.789, 4.371, 11.065], [6.266, 5.495, 15.227], [10.494, 6.543, 14.644], [2.866, 10.225, 19.282], [4.71, 6.474, 15.723]]}, "run_times": ["melt and quench of 2 cells with the learned potential PET-MAD, 64 runs (172 atoms): 2,257 to 5,533 s each on 4 vCPUs (AMD EPYC, Intel Xeon).", "r²SCAN relaxation, 128 runs (172 atoms): 308 to 2,374 s each on 16 vCPUs (AMD EPYC, Intel Xeon).", "HSE06 single point, 4 runs (172 atoms): 555 to 691 s each on 16 vCPUs (AMD EPYC)."]}